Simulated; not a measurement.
{"material": "ZrO2 with Mg on 6.25% of the cation sites and compensating vacancies on 3.12% of the O sites, as a (001) film at +2% biaxial strain", "series": ["ZrO2 with n Mg on cation sites and n anion vacancies, in a cell of 32 formula units, as a (001) film at +2% strain: the number n changes", "Fluorite oxides with 2 Mg on cation sites and 2 anion vacancies, in a cell of 32 formula units, as a (001) film at +2% strain: the host changes", "ZrO2 with 2 X on cation sites and 2 anion vacancies, in a cell of 32 formula units, as a (001) film at +2% strain: the element X changes", "ZrO2 with 2 Mg on cation sites and 2 anion vacancies, in a cell of 32 formula units, as a (001) film: the strain changes"], "method": "Plane-wave PAW DFT in our DFT code, with static nuclei, in a neutral periodic cell of 32 formula units, Zr30Mg2O62. Structures were searched with the learned potential PET-MAD, which also proposed the steps, and relaxed on r²SCAN+rVV10's forces at the k-point (¼, ¼, ¼). Values in r²SCAN, PBEsol and LDA are each relaxed again in that functional, on its own lattice, and HSE06's are single points on the r²SCAN+rVV10 structures. Energies, gaps and charges are taken on four k-points that include Γ, after a search for lower electronic states, which also tries spin in the main method, and in the others if the gap is narrow. A gap is between the last filled and the first empty level there, a defect's included. The smooth cutoff is centred at 570 eV, or 510 eV in HSE06. The film is a bulk cell with no surfaces, whose plane is held at this strain from the same composition's stress-free polar phase (positive is tensile). It can stretch and shear out of that plane. The polar phase's long axis is a, its polar and spacer layers alternate along b, and its polar axis is c. Space groups are those of the pure oxides. The starting state was tested for a plateau by relaxing its atoms further, towards 0.001 eV/Å, and then its cell if they moved, and any fall of over 0.5 meV per formula unit was kept. The reversed states and any minimum on a route weren't tested so. The cations are in one fixed quasi-random arrangement. Coordinations are Hoppe's effective ones, with their weighted bond lengths. The dopants' and vacancies' sites aren't searched again in the reversed state, so it can differ in energy. Uniform reversal is a climbing elastic band on which the rows of anions along c are held in step, as is the ions' net shift along a and b. The atoms are otherwise free. A barrier is its top over the starting state. That top wasn't tested for a second unstable direction, so a lower way may lie beside it. The polarisation is half the charge that a reversal moves along c, by Berry phases. Those phases, and the images' and the reversed state's energies, are at (¼, ¼, ¼). The steepest slope is the field along c at which the band's own path would run downhill throughout. Nothing is relaxed in a field, so it only estimates the intrinsic coercive field. Real films switch by nuclei and moving walls, at lower fields. The free path holds no atoms, and its barrier depends on the cell's size. It was searched with PET-MAD, on which its way between the saddles rests. The other methods have only the saddle that is highest in the main one.", "known_errors": ["The checks against measurements give mean differences, for r²SCAN+rVV10 unless another method is named. Our marks were set beforehand. A value's is in brackets, and changes between compositions or stresses have to be within 50% of their size, with 80% going the right way.", "The polarisation by the tetragonal route, against spontaneous ones inferred from Y-doped HfO2 films: 12% off on 3 values (mark 20%). This met our marks.", "That polarisation, against √3 times the remanent one of (111) HfO2 films with Ce, Y or Zr: 2.1 times as large on 5 values (mark 20%); the changes are 46% off; 2 of 2 go the right way. This missed our marks. A remanent value counts only the part of a film that is polar and switches.", "The steepest slope of a uniform reversal's energy against its polarisation, on the route where it's least, against the coercive fields along c of (111) HfO2 films with Ce, Y or Zr: 7.7 times as large on 5 values (mark 50%). This missed our marks. Films switch by nuclei and moving walls.", "Barriers have no measured values. Other dopants weren't checked, nor the effects of vacancies or strain.", "VASP's r²SCAN+rVV10 differs by 4% on 22 barriers (of 74 meV per formula unit on average).", "In undoped crystals, on 24 barriers (of 106 meV per formula unit on average), the differences from the RPA are 5% for r²SCAN+rVV10, 7% for r²SCAN, 5% for PBEsol, 9% for LDA and 12% for HSE06.", "The free path is searched twice, the second time harder, and the lower sound one is kept. ", "Our DFT code warns that the Berry phases' mesh is coarse, but 2×2×4 k-points changed 15 polarisations by 0.3% at most.", "Another quasi-random arrangement of the dopants changed 48 uniform barriers by 11% on average, and 37 meV per formula unit at most."], "doubts": ["Some of these results are doubtful; see the notes after them."], "starting_state": {"r²SCAN+rVV10": {"a_b_c_A": [5.344, 5.168, 5.039], "angles_deg": [90.5, 89.9, 90.0], "volume_per_cation_site_A3": 34.79, "by_element": {"Mg": {"coordination": 5.3, "bond_A": 2.104, "bader_charge_e": 1.77}, "Zr": {"coordination": 6.4, "bond_A": 2.147, "bader_charge_e": 2.68}, "O": {"coordination": 3.3, "bond_A": 2.146, "bader_charge_e": -1.36}}, "mean_anion_shifts_from_fluorite_A": {"tetragonal_along_a": 0.35, "polar_along_c": 0.217, "antipolar_along_c": 0.227}, "mean_stress_in_the_plane_GPa": 7.4}, "gap_eV": {"r²SCAN+rVV10": 4.15, "HSE06": 5.25}}, "uniform_reversal": {"by the tetragonal structure": {"motion": "The threefold oxygens go back through their fluorite sites, and the same layers end polar.", "barrier_meV_per_formula_unit": {"r²SCAN+rVV10": 15.2, "HSE06": 15.9}, "polarisation_uC_per_cm2": {"r²SCAN+rVV10": 37.9, "r²SCAN": 34.9, "PBEsol": 39.1}, "steepest_slope_as_a_field_there_and_back_MV_per_cm": {"r²SCAN+rVV10": [5.1, 5.1], "r²SCAN": [7.7, 6.3], "PBEsol": [6.1, 6.9]}, "reversed_state's_energy_meV_per_formula_unit": {"r²SCAN+rVV10": 2.0, "r²SCAN": 2.5, "PBEsol": 1.9}, "r²SCAN+rVV10": {"tetragonal_minimum": "a distorted one, in which only 40% of the Hf and Zr that could have eight bonds keep them", "anions'_mean_travel_against_the_cations_A": 0.448, "effective_charge_of_an_anion_over_that_travel_e": -1.9, "images": {"charge_switched_uC_per_cm2": [0.0, 7.0, 14.2, 22.1, 30.5, 36.5, 40.4, 43.7, 48.2, 52.8, 62.2, 69.8, 75.8], "energy_meV_per_formula_unit": [0.0, 2.2, 8.9, 14.1, 10.2, 6.7, 9.6, 13.9, 15.3, 12.5, 5.8, 2.0], "largest_force_left_eV_per_A": 0.04}}, "top": {"r²SCAN+rVV10": {"a_b_c_A": [5.344, 5.168, 5.04], "angles_deg": [89.7, 91.3, 90.0], "volume_per_cation_site_A3": 34.79, "by_element": {"Mg": {"coordination": 4.7, "bond_A": 2.062, "bader_charge_e": 1.76}, "Zr": {"coordination": 6.0, "bond_A": 2.137, "bader_charge_e": 2.68}, "O": {"bond_A": 2.134, "bader_charge_e": -1.36}}, "mean_anion_shifts_from_fluorite_A": {"tetragonal_along_a": 0.322, "polar_along_c": -0.092, "antipolar_along_c": -0.075}, "mean_stress_in_the_plane_GPa": 7.0}, "gap_eV": {"r²SCAN+rVV10": 4.37, "HSE06": 5.49}}}, "with the layers changing roles": {"motion": "The spacer layers turn polar as the polar ones turn into spacers. Halfway is the Pbcn structure, or the tetragonal one where the antipolar shift vanishes.", "barrier_meV_per_formula_unit": {"r²SCAN+rVV10": 21.1, "r²SCAN": 17.1, "PBEsol": 21.7, "HSE06": 18.5}, "another_way": "In r²SCAN+rVV10 this band keeps an antipolar shift halfway, as the Pbcn structure does. A second band to the same state, begun by the tetragonal structure, has a barrier of 21.1 meV per formula unit.", "polarisation_uC_per_cm2": {"r²SCAN+rVV10": 37.1, "r²SCAN": 33.8, "PBEsol": 38.1}, "steepest_slope_as_a_field_there_and_back_MV_per_cm": {"r²SCAN": [42.0, 18.8]}, "reversed_state's_energy_meV_per_formula_unit": {"r²SCAN+rVV10": 15.3, "r²SCAN": 13.9}, "no_field": "In r²SCAN+rVV10 and PBEsol the band takes another way, or is too irregular for one.", "antipolar_shift_near_halfway_A": {"r²SCAN+rVV10": 0.23, "r²SCAN": 0.25, "PBEsol": 0.24}, "r²SCAN+rVV10": {"note": "A structure on the way lies below both polar states, so they're only metastable against it.", "anions'_mean_travel_against_the_cations_A": 0.438, "effective_charge_of_an_anion_over_that_travel_e": -1.9, "images": {"charge_switched_uC_per_cm2": [0.0, 5.1, 9.5, 13.4, 17.7, 21.5, 25.1, 28.3, 32.4, 35.4, 38.9, 38.4, 39.7, 42.1, 45.7, 50.9, 57.5, 63.4, 69.0, 74.3], "energy_meV_per_formula_unit": [0.0, 1.8, 2.0, 0.3, -3.6, -5.3, -5.6, -9.6, -17.3, -28.9, -15.4, -3.3, 6.0, 12.7, 18.6, 21.2, 20.1, 17.2, 15.3], "largest_force_left_eV_per_A": 0.08}}, "top": {"r²SCAN+rVV10": {"a_b_c_A": [5.344, 5.168, 5.043], "angles_deg": [89.9, 92.2, 90.0], "volume_per_cation_site_A3": 34.8, "by_element": {"Mg": {"coordination": 4.8, "bond_A": 2.077, "bader_charge_e": 1.77}, "Zr": {"coordination": 6.0, "bond_A": 2.131, "bader_charge_e": 2.68}, "O": {"bond_A": 2.134, "bader_charge_e": -1.35}}, "mean_anion_shifts_from_fluorite_A": {"tetragonal_along_a": 0.342, "polar_along_c": -0.119, "antipolar_along_c": 0.155}, "mean_stress_in_the_plane_GPa": 5.9}, "gap_eV": {"r²SCAN+rVV10": 4.21, "HSE06": 5.32}}}, "across the cation planes": {"motion": "The threefold oxygens go on through a plane of cations, by the Pbcm structure. That moves charge the opposite way to the other two routes.", "barrier_meV_per_formula_unit": {"r²SCAN+rVV10": 159.1, "r²SCAN": 172.0, "PBEsol": 157.4, "HSE06": 192.0}, "polarisation_uC_per_cm2": {"r²SCAN+rVV10": 73.3, "r²SCAN": 75.9, "PBEsol": 72.6}, "steepest_slope_as_a_field_there_and_back_MV_per_cm": {"r²SCAN+rVV10": [15.2, 15.4], "r²SCAN": [15.5], "PBEsol": [15.4, 15.8]}, "reversed_state's_energy_meV_per_formula_unit": {"r²SCAN+rVV10": 20.8, "r²SCAN": 21.5, "PBEsol": 20.1}, "r²SCAN+rVV10": {"anions'_mean_travel_against_the_cations_A": 0.804, "effective_charge_of_an_anion_over_that_travel_e": -2.04, "images": {"charge_switched_uC_per_cm2": [0.0, 9.9, 22.7, 38.3, 56.5, 75.9, 95.5, 112.5, 126.5, 137.8, 146.6], "energy_meV_per_formula_unit": [0.0, 9.7, 47.5, 95.8, 140.3, 159.2, 142.0, 102.1, 58.1, 27.5, 20.8], "largest_force_left_eV_per_A": 0.03}}, "top": {"r²SCAN+rVV10": {"a_b_c_A": [5.344, 5.168, 4.91], "angles_deg": [91.1, 90.0, 90.0], "volume_per_cation_site_A3": 33.89, "by_element": {"Mg": {"coordination": 5.2, "bond_A": 2.109, "bader_charge_e": 1.77}, "Zr": {"coordination": 6.2, "bond_A": 2.146, "bader_charge_e": 2.67}, "O": {"bond_A": 2.136, "bader_charge_e": -1.35}}, "mean_anion_shifts_from_fluorite_A": {"tetragonal_along_a": 0.333, "polar_along_c": 0.615, "antipolar_along_c": 0.611}, "mean_stress_in_the_plane_GPa": 8.4}, "gap_eV": {"r²SCAN+rVV10": 3.55, "HSE06": 4.64}}}}, "easiest_uniform_route": {"r²SCAN+rVV10": "by the tetragonal structure", "HSE06": "by the tetragonal structure"}, "lowest_free_path_found": {"search": "PET-MAD relaxed 14 paths, towards 3 reversed states. The one that was kept, by its r²SCAN+rVV10 top, began as the route by the tetragonal structure, taken as a moving front. It has 3 high summits in PET-MAD, of which r²SCAN+rVV10 refined 2.", "barrier_meV_per_formula_unit": {"r²SCAN+rVV10": 10.9, "HSE06": 11.3}, "PET-MAD": {"deepest_well_on_the_way_under_both_polar_states_meV_per_formula_unit": 4}, "r²SCAN+rVV10": {"barrier_eV_per_cell": 0.35, "barrier_over_the_lowest_uniform_one": 0.72, "rows_of_oxygen_at_the_top": {"under a fifth of the way": 0, "on their way": 8, "over four fifths of the way": 0}}, "top": {"r²SCAN+rVV10": {"a_b_c_A": [5.344, 5.168, 5.036], "angles_deg": [90.4, 91.1, 90.0], "volume_per_cation_site_A3": 34.76, "by_element": {"Mg": {"coordination": 4.8, "bond_A": 2.06, "bader_charge_e": 1.76}, "Zr": {"coordination": 6.0, "bond_A": 2.137, "bader_charge_e": 2.68}, "O": {"bond_A": 2.135, "bader_charge_e": -1.36}}, "mean_anion_shifts_from_fluorite_A": {"tetragonal_along_a": 0.318, "polar_along_c": -0.048, "antipolar_along_c": -0.038}, "mean_stress_in_the_plane_GPa": 6.9}, "gap_eV": {"r²SCAN+rVV10": 4.38, "HSE06": 5.49}}}, "changes": {"from": "ZrO2 with Mg on 6.25% of the cation sites and compensating vacancies on 3.12% of the O sites, as a (001) film at 0% biaxial strain", "the barrier to uniform reversal by the tetragonal structure, in meV per formula unit": {"r²SCAN+rVV10": 0.1, "HSE06": 0.4, "methods_agree_on_the_sign": "too close to tell among these, but the polar phase isn't kept in LDA, and there is no value in PBEsol", "note": "In the other case a cell that this rests on has partly collapsed towards another phase or variant, and the band may not take the lowest way. Its record lists a further doubt on this."}, "the barrier to uniform reversal with the layers changing roles, in meV per formula unit": "Not compared, as the two cases' bands pass by different structures halfway.", "the barrier to uniform reversal across the cation planes, in meV per formula unit": {"methods_agree_on_the_sign": "yes among these, but the polar phase isn't kept in LDA", "note": "In the other case a cell that this rests on has partly collapsed towards another phase or variant. Its record lists a further doubt on this."}, "the barrier on the lowest free path found, in meV per formula unit": {"methods_agree_on_the_sign": "too close to tell among these, but the polar phase isn't kept in LDA, and there is no value in r²SCAN and PBEsol", "note": "In the other case a cell that this rests on has partly collapsed towards another phase or variant. Its record lists a further doubt on this."}, "the polarisation that reverses by the tetragonal structure, in μC/cm²": {"methods_agree_on_the_sign": "yes among these, but the polar phase isn't kept in LDA", "note": "In the other case a cell that this rests on has partly collapsed towards another phase or variant. Its record lists a further doubt on this."}, "the polarisation that reverses across the cation planes, in μC/cm²": {"r²SCAN+rVV10": -1.0, "PBEsol": 0.9, "methods_agree_on_the_sign": "no among these, but the polar phase isn't kept in LDA", "note": "In the other case a cell that this rests on has partly collapsed towards another phase or variant. Its record lists a further doubt on this."}}, "r²SCAN+rVV10_structure_at_the_top_by_the_tetragonal_structure": {"cell_A": [[10.687, 0.0, 0.0], [0.0, 10.337, 0.0], [-0.224, 0.06, 10.076]], "fractional_positions": {"Mg": "0.0021 0.9941 0.0255; 0.2787 0.5418 0.2820", "Zr": "0.0059 0.0024 0.5121; 0.9817 0.2329 0.2497; 0.9960 0.2548 0.7647; 0.0050 0.4992 0.0283; 0.9901 0.5075 0.5207; 0.0040 0.7458 0.2625; 0.0034 0.7555 0.7794; 0.2588 0.0066 0.2705; 0.2580 0.9848 0.7672; 0.2145 0.2243 0.0075; 0.2495 0.2364 0.5379; 0.2593 0.5080 0.7828; 0.2383 0.7407 0.0340; 0.2379 0.7405 0.5260; 0.4834 0.0171 0.0237; 0.4975 0.0076 0.5209; 0.5026 0.2529 0.2806; 0.4906 0.2655 0.7774; 0.5083 0.5210 0.0153; 0.4964 0.5073 0.5195; 0.5134 0.7534 0.2721; 0.5064 0.7585 0.7623; 0.7533 0.9943 0.2563; 0.7682 0.9987 0.7627; 0.7362 0.2383 0.0128; 0.7469 0.2374 0.5201; 0.7558 0.4976 0.2679; 0.7602 0.5032 0.7736; 0.7470 0.7556 0.0100; 0.7492 0.7426 0.5214", "O": "0.1332 0.1050 0.1462; 0.1016 0.1479 0.3959; 0.1545 0.1101 0.6453; 0.0853 0.1238 0.8944; 0.0973 0.3509 0.1314; 0.0917 0.3545 0.5984; 0.1523 0.3624 0.8680; 0.1536 0.6065 0.1511; 0.1043 0.6215 0.4029; 0.1483 0.6135 0.6527; 0.1030 0.6180 0.9024; 0.0909 0.8471 0.1247; 0.1674 0.8788 0.3875; 0.0946 0.8646 0.6326; 0.1687 0.8518 0.8743; 0.3818 0.1574 0.1437; 0.3519 0.1351 0.4003; 0.4007 0.1304 0.6484; 0.3366 0.1232 0.8943; 0.3874 0.3938 0.3728; 0.3408 0.3759 0.6499; 0.3980 0.3846 0.9106; 0.4037 0.6267 0.1501; 0.3659 0.6582 0.4061; 0.4004 0.6190 0.6547; 0.3560 0.6356 0.9017; 0.3352 0.8988 0.1173; 0.4276 0.9078 0.3575; 0.3482 0.8785 0.6221; 0.4219 0.8967 0.8677; 0.6339 0.1228 0.1418; 0.6009 0.1198 0.3914; 0.6538 0.1071 0.6341; 0.5857 0.1335 0.8936; 0.5692 0.3793 0.1445; 0.6603 0.3636 0.3864; 0.5849 0.3612 0.6331; 0.6509 0.3829 0.8919; 0.6572 0.6236 0.1380; 0.6028 0.6119 0.3882; 0.6512 0.6124 0.6379; 0.6055 0.6316 0.8868; 0.5896 0.8726 0.1203; 0.6713 0.8543 0.3701; 0.5925 0.8560 0.6132; 0.6650 0.8702 0.8662; 0.8799 0.1138 0.1262; 0.8467 0.1286 0.3806; 0.9057 0.1270 0.6305; 0.8336 0.1555 0.8656; 0.8346 0.3653 0.1342; 0.9249 0.3853 0.3716; 0.8410 0.3785 0.6333; 0.9116 0.3941 0.8791; 0.9048 0.6093 0.1515; 0.8493 0.6237 0.3967; 0.8988 0.6292 0.6484; 0.8538 0.6355 0.8948; 0.8416 0.8593 0.1446; 0.9203 0.8850 0.3785; 0.8493 0.8793 0.6278; 0.9106 0.8902 0.8838"}}, "notes_on_the_results": {"doubts": ["In LDA the stress-free polar phase wasn't kept, so it has no film.", "In r²SCAN+rVV10 the band with the layers changing roles passes through a structure 29 meV per formula unit below both polar states. The barrier that is given counts from the start, and the climb out of that structure is larger.", "On the route across the cation planes, in r²SCAN+rVV10, r²SCAN and PBEsol, an atom ends on another site than its own, as when it fills a vacancy. That hop is part of the route's energies and of the charge that it moves.", "In r²SCAN and PBEsol no saddle was found near the free path's top, so it has no value there."]}, "run_times": ["tighter r²SCAN+rVV10 relaxations of the phases in our DFT code, 6 runs (94 atoms): 50 to 329 s each on 8 vCPUs (AMD EPYC 9755, Intel Xeon).", "one route's r²SCAN+rVV10 relaxations and elastic bands in our DFT code, with starts and steps from PET-MAD, 5 runs (94 atoms): 522 to 1,889 s each on 8 vCPUs (AMD EPYC 9755).", "a search for paths with PET-MAD, and its r²SCAN+rVV10 saddles in our DFT code, 2 runs (94 atoms): 971 to 2,031 s each on 16 vCPUs (AMD EPYC 9755, Intel Xeon 6975P-C).", "r²SCAN+rVV10 single points in our DFT code, with a search for lower electronic states and Bader charges (94 atoms): 1,260 s on 8 vCPUs (AMD EPYC 9755).", "the phases, bands and saddle relaxed again in r²SCAN, in our DFT code, with steps from PET-MAD (94 atoms): 2,344 s on 8 vCPUs (AMD EPYC 9755).", "tighter r²SCAN relaxations of the phases in our DFT code (94 atoms): 251 s on 8 vCPUs (AMD EPYC 9755).", "r²SCAN single points in our DFT code, with a search for lower electronic states (94 atoms): 551 s on 8 vCPUs (AMD EPYC 9755).", "the phases, bands and saddle relaxed again in PBEsol, in our DFT code, with steps from PET-MAD (94 atoms): 2,162 s on 8 vCPUs (AMD EPYC 9755).", "tighter PBEsol relaxations of the phases in our DFT code (94 atoms): 127 s on 8 vCPUs (AMD EPYC 9755).", "PBEsol single points in our DFT code, with a search for lower electronic states (94 atoms): 120 s on 8 vCPUs (AMD EPYC 9755).", "the phases, bands and saddle relaxed again in LDA, in our DFT code, with steps from PET-MAD (94 atoms): 93 s on 8 vCPUs (AMD EPYC 9755).", "HSE06 single points in our DFT code, with a search for lower electronic states (94 atoms): 57 s on one H100.", "r²SCAN+rVV10 single points in our DFT code, with a search for lower electronic states and Berry phases (94 atoms): 2,448 s on 8 vCPUs (AMD EPYC 9755).", "r²SCAN single points in our DFT code, with a search for lower electronic states and Berry phases (94 atoms): 2,317 s on 8 vCPUs (AMD EPYC 9755).", "PBEsol single points in our DFT code, with a search for lower electronic states and Berry phases (94 atoms): 471 s on 8 vCPUs (AMD EPYC 9755).", "r²SCAN+rVV10 single points in our DFT code, with a search for lower electronic states (94 atoms): 185 s on 8 vCPUs (AMD EPYC 9755)."]}